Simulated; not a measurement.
{"formula": "RuAsP", "space_group": "Pmn2_1", "property": "point defect", "of": {"defect": "Se on P's site"}, "method": {"name": "HSE06 supercell at one k-point, with the atoms held where r²SCAN left them after a search in PBEsol, and corrected for its size", "program": "VASP 6.6.1, with our DFT code for the band gap and the permittivities, and pydefect 0.10.1 for the correction"}, "notes": ["Charges from +1 to −1 were calculated, in a supercell of 48 atoms whose images lie 10.0 Å apart. There, at one mean-value k-point, away from Γ, VASP relaxed eleven defect structures with PBEsol, and then, with r²SCAN, the best at each charge that the defect held. A relaxation stops, often at its first step in the second functional, once it is predicted to gain under 4 meV more in the first or 8 meV in the second, and that gain is counted. One that runs out of steps may have up to 50 meV left. The size correction (after Kumagai and Oba) uses a static permittivity of 28 to 34 by axis.", "Only the nearest neighbours are listed, so longer bonds may be left out."], "caution": "Some of these results are doubtful; see the notes after them.", "values": {"host_band_gap_eV": 1.0, "stable_charges": [1, 0], "further_charges_may_be_stable": true, "transition_levels": [{"charges": "+1/0", "above_valence_band_eV": null, "below_conduction_band_eV": null}]}, "structure": {"cell": {"a": 2.946, "b": 6.063, "c": 5.273}, "sites": [["Ru", "2a", 0, 0.236, 0], ["As", "2a", 0, 0.6229, 0.1542], ["P", "2a", 0, 0.8838, 0.8204]], "relaxed_in": "r²SCAN", "starting_structure": "a calculated one from the Open Quantum Materials Database"}, "ground_state": {"method": "r²SCAN", "program": "our DFT code", "energy_above_hull_meV_per_atom": 6, "magnetic_order": "none"}, "notes_on_the_results": {"notes": ["VASP then ran HSE06 on three of the defect's structures and on the perfect cell, with the atoms held. Those are the states that were stable in r²SCAN or might become so, and the hybrid hasn't tested any other charge. The valence-band top is the perfect cell's highest level, moved by r²SCAN's step from its k-point to the true top, and the gap of 1.0 eV is HSE06's by our DFT code.", "As the Fermi level rises through the gap, the defect's charge goes from +1 to 0. (+1/0) isn't settled: at a charge of 0, not every starting structure settled in the search for a distortion that traps its electron. It isn't known whether the defect can turn negative.", "Counting from the valence-band top, the study from r²SCAN's energies, in the same gap, has (+1/0) not settled.", "At a charge of +1, it has 3 Ru at 2.42 Å and 1 As at 2.46 Å, where P had 3 Ru at 2.35 Å and 1 As at 2.37 Å.", "At a charge of −1 the extra electrons spread widely from each of the search's usual starting structures that settled in PBEsol, whose conduction band lies too low. A DX centre isn't ruled out.", "These further numbers aren't settled. By HSE06's own states, at +1, 0 and −1, (+1/0) lies 0.11 eV inside the conduction band.", "The remaining notes are on the crystal's structure and ground state.", "In r²SCAN, a gap as narrow as this crystal's is often half the real one, or less."], "on_the_method": {"known_error": "Twenty donors' levels were 0.13 eV from measured ones on average, but the eight deeper than 0.1 eV were 0.3 off and the worst 1.2."}}, "run_times": {"this_property": ["Our DFT code, r²SCAN single point (6 atoms, 108 k-points): 7 s on 4 vCPUs (Intel Xeon).", "Our DFT code, HSE06 single point with band energies (6 atoms, 225 k-points, bands at 7 k-points): 1.9 min on 16 vCPUs (Intel Xeon).", "Our DFT code, r²SCAN single point with band energies (6 atoms, 250 k-points, bands at 4 k-points): 13 s on 4 vCPUs (Intel Xeon).", "Our DFT code, r²SCAN DFPT Γ-point phonons, permittivity and Born charges with their ground state (6 atoms, 240 k-points, further k-points of its own for the field's response): 24 s on 16 vCPUs (AMD EPYC).", "pydefect, finite-size charge corrections, 12 runs: 2 to 3 s each on 4 vCPUs (AMD EPYC), summing to 29 s.", "Its runs, timed or not, include those on the perfect crystal, and the semilocal search for the defect's structures."]}}